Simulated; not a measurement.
{"material": "amorphous Si₆₃H₁₉N₁₈ at 2.310 g/cm³", "nominal_atomic_percent": {"H": 19.0, "N": 18.0, "Si": 63.0}, "how_its_cells_were_made": "Learned potentials (NEPs) cooled 6 melts of about 114 atoms (starting temperature 3000 to 3400 K) at 6.6 to 27 K/ps, at the stated density. Of several coolings of each, the amorphous one of lowest energy was annealed by the learned potential PET-MAD. The amorphous ones were 6 from NEP89. VASP, in r²SCAN+rVV10 without spin, then relaxed each glass's atoms at 0 K. Springs hindered gas molecules from forming while it was hot. The density is an input. So fast a quench leaves far more dangling bonds than a real film has, and the composition may really crystallise or unmix.", "cell": "Number 4 of 6. One cell's values scatter about the glass's.", "atoms_in_the_cell": {"H": 21, "N": 21, "Si": 71}, "structure": {"method": "A learned potential's quench, last relaxed in r²SCAN+rVV10 by our DFT code.", "cubic_cell_side_angstrom": 11.841, "positions_angstrom": {"H": [[2.9, 11.23, 9.35], [9.45, 6.21, 7.7], [3.64, 9.4, 1.07], [6.32, 2.34, 0.15], [3.53, 5.68, 5.77], [2.4, 7.28, 7.17], [11.22, 1.73, 3.42], [0.29, 8.7, 8.83], [0.33, 4.83, 7.01], [1.32, 10.39, 10.07], [7.71, 7.78, 8.11], [10.55, 4.84, 6.06], [1.96, 9.8, 7.88], [5.51, 8.33, 6.28], [1.45, 4.38, 0.49], [1.02, 0.82, 9.44], [10.31, 3.42, 7.26], [3.93, 8.04, 5.06], [1.27, 7.21, 5.05], [9.13, 5.8, 4.45], [10.2, 7.77, 9.16]], "N": [[9.51, 10.48, 7.24], [1.63, 0.95, 2.28], [2.13, 9.85, 5.29], [11.34, 9.01, 5.82], [0.27, 11.6, 6.55], [1.53, 1.65, 4.93], [0.04, 11.1, 3.9], [1.89, 7.86, 0.06], [0.91, 2.37, 7.53], [2.66, 7.9, 2.93], [1.3, 10.08, 1.68], [3.96, 9.11, 10.41], [3.5, 6.39, 9.9], [10.37, 1.07, 8.31], [10.65, 9.86, 10.66], [2.93, 0.23, 6.92], [0.23, 0.2, 11.82], [2.65, 4.72, 8.01], [11.55, 8.33, 3.16], [3.03, 11.78, 0.06], [10.43, 10.45, 1.56]], "Si": [[7.29, 2.73, 7.98], [4.77, 6.66, 0.86], [6.91, 5.64, 6.16], [10.6, 11.15, 11.82], [8.75, 1.16, 9.01], [9.29, 3.35, 11.65], [10.38, 8.11, 10.6], [7.75, 5.09, 10.76], [4.92, 6.47, 8.83], [3.34, 6.12, 7.18], [5.72, 11.79, 10.12], [8.98, 6.35, 1.9], [0.61, 0.92, 3.65], [4.37, 3.29, 10.56], [5.67, 5.88, 4.04], [0.05, 10.05, 9.42], [11.72, 7.67, 4.78], [2.08, 4.37, 3.01], [10.55, 5.66, 4.84], [6.09, 3.95, 2.52], [0.77, 1.48, 10.75], [8.53, 7.15, 11.63], [5.97, 8.45, 1.78], [1.58, 11.62, 1.0], [6.23, 11.32, 6.77], [7.09, 3.34, 5.64], [3.4, 7.61, 11.1], [5.01, 10.12, 3.16], [3.55, 6.34, 2.84], [11.69, 9.96, 2.61], [8.37, 9.22, 4.16], [4.75, 2.64, 5.27], [4.99, 9.44, 7.13], [0.47, 10.37, 5.38], [8.01, 2.86, 3.42], [11.65, 4.89, 2.92], [3.19, 8.99, 4.21], [10.93, 11.37, 7.78], [6.73, 4.96, 8.6], [2.68, 2.33, 1.97], [9.64, 9.13, 6.15], [0.86, 4.94, 11.07], [11.2, 7.01, 2.04], [6.62, 0.87, 0.14], [5.33, 1.89, 8.91], [2.35, 8.77, 1.46], [2.86, 10.31, 6.82], [8.87, 1.03, 11.38], [7.14, 9.93, 9.96], [5.8, 4.64, 0.23], [3.68, 10.85, 10.54], [9.59, 4.06, 2.06], [7.36, 7.33, 3.24], [7.57, 9.27, 0.34], [2.42, 3.23, 4.99], [1.43, 1.03, 6.54], [4.73, 2.11, 3.01], [5.3, 8.74, 9.3], [8.8, 10.41, 2.14], [4.48, 1.04, 6.93], [2.76, 4.84, 9.73], [11.15, 2.59, 8.17], [1.52, 3.93, 7.0], [8.53, 7.17, 7.01], [7.91, 0.48, 3.22], [2.95, 1.76, 11.58], [8.08, 10.98, 8.12], [0.32, 7.12, 11.72], [11.24, 3.33, 10.39], [5.8, 0.26, 2.2], [6.76, 10.81, 4.61]]}}, "density": {"method": "It's an input.", "g_per_cm3": 2.31}, "pressure": {"method": "The static pressure at that density, in r²SCAN+rVV10 by our DFT code.", "known_error": "It was within 1.5 GPa of VASP's in 19 films. It depends on the quench, and isn't a prediction of a deposited film's stress.", "gpa": 1.9}, "thermal_conductivity": {"method": "Calculated by the harmonic theory of Allen and Feldman, in r²SCAN+rVV10 without spin, by our plane-wave PAW DFT code. That relaxed the cell's atoms again at its volume, to 0.003 eV/Å, and found its force constants by perturbation theory, at 500 eV and the k-point (¼, ¼, ¼). They were interpolated to 4×4×4 wavevectors, with the long-ranged forces of the Born charges. A mode's diffusivity sums its couplings to the others by the heat flux, and we gave that sum's delta function a Gaussian's standard deviation of 1.3 meV, which is four spacings of the lower half of the modes. The modes have Bose–Einstein statistics, and the structure is frozen at every temperature. Anharmonicity, the long free paths of sound waves, any electrons' heat and a film's interfaces are left out.", "known_error": "It failed its check, and can read far too low. For 17 films of silicon nitride, silicon and carbon at room temperature, it gave a median 0.7 of the measured value, and 0.4 to 1.0 for eight in ten. It told them apart no better than one constant does. Hydrogenated silicon came out at a third of the measured value, and a bulk diamond-like carbon at under a tenth. Three carbon films read 0.8 to 1.5 at room temperature, and 0.4 to 0.9 at 100 K.", "cautions": ["Some of these results are doubtful; see the notes after them."], "at_300_k_w_per_m_k": 0.715, "along_x_y_and_z_at_300_k_w_per_m_k": [0.666, 0.743, 0.738], "by_temperature_w_per_m_k": {"100 K": 0.389, "150 K": 0.532, "200 K": 0.621, "250 K": 0.677, "300 K": 0.715, "400 K": 0.762, "500 K": 0.787, "600 K": 0.802}, "notes_on_the_results": {"cautions": ["In this cell, halving or doubling the Gaussian changes the value at 100 K by 13%."]}}, "dielectric_response": {"method": "Perturbation theory in r²SCAN+rVV10 by our DFT code, on a shifted 2×2×2 mesh, with the ions' part from the harmonic modes at Γ. One soft mode can dominate that part in a cell.", "known_error": "These weren't checked against measurements, and defect levels in a quenched cell's gap can inflate them. In 16 cells the electronic constant was a median 7% above that of a method in VASP, and the static one 11%.", "electronic_dielectric_constant": 9.44, "static_dielectric_constant": 11.5, "mean_born_charges_e": {"H": -0.59, "N": -3.12, "Si": 1.1}}, "run_times": ["r²SCAN+rVV10 relaxation, perturbation theory with a field and Allen–Feldman sums in our DFT code (113 atoms): 1,032 s on 16 vCPUs (AMD EPYC)."]}